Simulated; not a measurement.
{"fragment": "Al(CH3)3F", "formula": "AlC3H9F", "face": "Al₃Ti(110)", "about": "Part of a network of reactions for the thermal atomic layer deposition of Al3Ti on itself. The slab was cut from the crystal at rev-vdW-DF2's lattice (a = 3.833, c = 8.610 Å), and is 8.1 Å thick, with its lowest 57% of atoms held and Al outermost. In rev-vdW-DF2 it had the lowest surface energy of 23 endings of 9 low-index faces that aren't polar, each in its smallest cell, at chemical potentials midway between those of the film's equilibria with its two neighbouring solids. In rev-vdW-DF2's tests of this slab with Cl, CO and an adatom, a finer k-mesh than the energies' moved an energy of adsorption by up to 0.03 eV (1.9%), a wider cell (where the site was the same) by 0.007 eV (0.5%), and more held layers by 0.07 eV (4.5%), where the percentages are of those energies' mean size.", "method": "Plane-wave PAW DFT. rev-vdW-DF2 made the structures and vibrations, from starts that learned potentials proposed, and r²SCAN+rVV10, optB88-vdW and RPBE are single points on those structures. optB88-vdW is close kin to rev-vdW-DF2, so their agreement shows little, and RPBE has no dispersion, so it binds large fragments too weakly. A star marks what is adsorbed. Each fragment is alone in its cell on a clean face, where a film that grows is crowded and rough. Energies are electronic, with no zero-point energy unless they say so. The slab is Al66Ti18, with its lowest 48 atoms held, in a cell of 1.40 nm² by 27.5 Å, with a dipole correction. Its k-mesh is 2×2 shifted for structures and 3×3 shifted for energies, which are extrapolated from a Gaussian smearing of 0.2 eV. Each energy had a search for lower electronic states. rev-vdW-DF2's also tested for a magnet, and the other methods have spin only where it found one. Free molecules and solids were relaxed in rev-vdW-DF2 too, in cells and meshes of their own, and each method has one cutoff for them and the slab. Atoms count as bonded within 1.22 times the sum of their covalent radii plus 0.1 Å, and hollows of different stacking aren't told apart. Wavenumbers are with the slab held still, so by the reduced mass the stretch of a bond to one of its atoms is too low, by up to about half where that atom is much the lighter.", "search": "The learned potential PET-MAD relaxed 112 starts, which were made by docking it at random sites. It then tried 96 changes to the lowest. Another learned potential relaxed 144 more starts. DFT relaxed 5 of the proposed structures.", "known_errors": ["Against 9 binding energies of H, O and small molecules on Ru, Rh and Ir, derived from measurements, the mean absolute error was 0.33 eV (29% of the mean size) in rev-vdW-DF2, 0.49 (43%) in r²SCAN+rVV10, 0.33 (29%) in optB88-vdW and 0.29 (25%) in RPBE. In rev-vdW-DF2, all of them were too strong. RPBE's error is mostly that of NH₃ and two alkanes, which it binds too weakly or not at all. In rev-vdW-DF2, 7 differences between them of over 0.2 eV (0.61 on average) were 25% off, and 100% had the right sign. So rev-vdW-DF2 missed our pass mark (0.2 eV and 25%, with differences under 50% off and 85% right in sign). Trends between faces are barely tested. No measured case had a halogen, a precursor or a large ligand, or was on Mo or a compound.", "In all 26 whole reactions that were checked against tabulated enthalpies (of metal halides, carbonyls and RuO₄), all four methods put the way from the gaseous precursor to the film too far uphill, by a mean 1.6 to 1.9 eV a molecule (47% to 57% of the mean size). Their spread doesn't show this error, and how it's shared among the steps is unknown.", "A random 75 early fragments were searched again, about three times as hard and from another seed. In rev-vdW-DF2 that found a state over 0.1 eV lower (3% of a mean formation energy) in 6 of them, by at most 0.8 eV. The larger ones among them had had about 50 to 65 starts on PET-MAD, where later ones have 112."], "first_starts_that_became_something_else_on_PET-MAD": {"Al(CH3)2F* + CH3*": 30, "Al(CH3)3* + F*": 5, "Al(CH3)F* + 2 CH3*": 1}, "formation_energy_eV": {"reaction": "Al(solid) + 3 CH4(g) + HF(g) → Al(CH3)3F* + 2 H2(g)", "rev-vdW-DF2": -0.51, "r²SCAN+rVV10": -0.5, "optB88-vdW": -0.9, "RPBE": 0.44, "range": "1.34 eV, 228% of their mean size (0.40 eV without RPBE)", "signs": "differ, but only by RPBE's"}, "in_rev-vdW-DF2": {"bonded": "F to 1 Al", "bonds_to_the_slab_Å": {"F14–Al(s)": [1.81]}, "own_bonds_Å": {"Al1–C2": 1.97, "Al1–C6": 2.03, "Al1–C10": 1.97, "Al1–F14": 1.9}, "bader_charge_e": -0.94, "bader_charges_e": {"Al1": 2.34, "C2": -0.69, "C6": -0.67, "C10": -0.7, "F14": -0.96}, "work_function_eV": {"clean": 4.3, "with_it": 4.81}, "largest_move_of_a_slab_atom_Å": 0.16, "poses_and_their_eV_above_it_on_the_structures_mesh": [["C to 1 Al; F to 1 Al", 0.0], ["F to 1 Al", 0.0]], "structure_Å": "Al1 0.00 0.00 3.56; C2 -0.48 1.88 3.89; H3 -0.23 2.52 3.02; H4 0.04 2.32 4.76; H5 -1.56 2.01 4.07; C6 1.79 -0.23 2.64; H7 1.68 -1.20 2.10; H8 2.75 -0.28 3.19; H9 1.84 0.65 1.97; C10 -0.52 -1.46 4.77; H11 -0.29 -2.45 4.35; H12 -1.60 -1.44 5.00; H13 0.00 -1.40 5.74; F14 -0.95 -0.39 1.96; Al(s) -0.85 -0.41 0.16"}, "run_times": ["a search for a fragment's poses with the learned potential PET-MAD (98 atoms): 781 s on 16 vCPUs (AMD EPYC).", "relaxations with a learned potential, and not DFT (98 atoms): 29 s on one shared H100.", "rev-vdW-DF2 relaxation of a slab, 6 runs (84 to 98 atoms): 22 to 740 s each on 16 vCPUs (AMD EPYC, Intel Xeon).", "rev-vdW-DF2 single point on a slab, with a search for lower electronic states, 4 runs (84 to 98 atoms): 15 to 713 s each on 16 vCPUs (AMD EPYC, Intel Xeon).", "r²SCAN+rVV10 single point on a slab, with a search for lower electronic states, 2 runs (84 to 98 atoms): 85 to 161 s each on 16 vCPUs (AMD EPYC).", "optB88-vdW single point on a slab, with a search for lower electronic states, 2 runs (84 to 98 atoms): 29 to 43 s each on 16 vCPUs (AMD EPYC).", "RPBE single point on a slab, with a search for lower electronic states, 2 runs (84 to 98 atoms): 21 to 35 s each on 16 vCPUs (AMD EPYC).", "rev-vdW-DF2 force constants of an adsorbate by finite differences in the DFT code, 3 runs (98 atoms): 328 to 1,030 s each on 16 vCPUs (AMD EPYC, Intel Xeon)."]}